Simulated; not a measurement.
{"formula": "CrFe3Rh6", "space_group": "P2_1/m", "property": "electric field gradients and quadrupole couplings", "method": {"name": "r²SCAN", "program": "dft", "known_error": "In our tests on 74 crystals, none a known magnet or with a U, 83 quadrupole couplings lay typically 10% from the measured ones, but small ones can be far off, and in four salts with nearly degenerate d orbitals Fe's Mössbauer splittings were mostly 1.6 to 3 times too large."}, "notes": ["The gradients are for atoms at rest. Vzz is the tensor's principal value of largest size. A coupling is the size of eQVzz/h, for the isotope's tabulated quadrupole moment Q (Stone, IAEA, INDC(NDS)-0833, 2021). A site's number counts its element's sites in the structure's order.", "The gradients are those of the magnetic state, whose order, uneven filling of the orbitals or slight distortion can give a site a gradient or an asymmetry that the structure's symmetry forbids. Where it makes a site's atoms differ, the largest is given. An NQR line leaves out the hyperfine field of that order, which would split it.", "The remaining notes are on the crystal's structure and ground state.", "r²SCAN puts the magnetic metals Cr, Fe and Co too low in energy beside many of their compounds, so one that has been made can seem unstable, most of all where that element is among its competing phases.", "r²SCAN can give a metal moments that are too large, or that the real one lacks, and can choose the wrong order."], "caution": "Some of these results are doubtful; see the notes after them.", "structure": {"cell": {"a": 7.128, "b": 4.332, "c": 9.352, "beta": 111.25}, "sites": [["Cr", "2e", 0.1135, 0.25, 0.0743], ["Fe", "2e", 0.3203, 0.25, 0.872], ["Fe", "2e", 0.6988, 0.25, 0.4734], ["Fe", "2e", 0.9104, 0.25, 0.2799], ["Rh", "2e", 0.1134, 0.25, 0.5746], ["Rh", "2e", 0.296, 0.25, 0.3668], ["Rh", "2e", 0.5063, 0.25, 0.1704], ["Rh", "2e", 0.5101, 0.25, 0.6702], ["Rh", "2e", 0.7207, 0.25, 0.9816], ["Rh", "2e", 0.9242, 0.25, 0.7801]], "relaxed_in": "r²SCAN", "starting_structure": "a calculated one from the Alexandria database"}, "values": {"sites": {"Cr": {"Vzz_1e21_V_per_m2": -0.47, "asymmetry": 0.56, "Vzz_axis": "towards a neighbouring Fe", "isotope": "53Cr", "quadrupole_coupling_size_MHz": 1.72, "highest_NQR_line_MHz": 0.904}, "Fe1": {"Vzz_1e21_V_per_m2": 1.0, "asymmetry": 0.62}, "Fe2": {"Vzz_1e21_V_per_m2": 0.97, "asymmetry": 0.43}, "Fe3": {"Vzz_1e21_V_per_m2": 0.82, "asymmetry": 0.44}, "Rh1": {"Vzz_1e21_V_per_m2": -3.25, "asymmetry": 0.5}, "Rh2": {"Vzz_1e21_V_per_m2": 1.48, "asymmetry": 0.67}, "Rh3": {"Vzz_1e21_V_per_m2": 0.57, "asymmetry": 0.98}, "Rh4": {"Vzz_1e21_V_per_m2": -2.64, "asymmetry": 0.7}, "Rh5": {"Vzz_1e21_V_per_m2": 2.87, "asymmetry": 0.51}, "Rh6": {"Vzz_1e21_V_per_m2": 2.73, "asymmetry": 0.85}}}, "ground_state": {"method": "r²SCAN", "program": "dft", "energy_above_hull_meV_per_atom": 93, "magnetic_order": "ferrimagnetic"}, "notes_on_the_results": {"notes": ["By Löwdin's projections, Cr's d orbitals hold 4.93 electrons, and dxy + dx²−y² − (dxz + dyz)/2 − dz² is −0.01, with z along the axis of Vzz. These counts move charge from anions to cations, so they compare only between sites with like neighbours, and to about 0.03 electron. A positive imbalance makes Vzz more positive, but uneven p orbitals, which aren't counted, often outweigh it.", "At Fe1, Fe2, Fe3, Rh1, Rh2, Rh3, Rh4, Rh5 and Rh6, a coarser mesh of k-points may change the gradient by up to a quarter, or by 0.04 × 10²¹ V/m² where it is small.", "Where the asymmetry is near 1, Vzz's sign and axis say little."]}, "run_times": {"this_property": ["r²SCAN single point with electric field gradients, 2 runs (20 atoms, spin-polarised): 2.1 min (700 k-points) and 2.9 min (324 k-points) on 16 vCPUs.", "r²SCAN single point (20 atoms, 336 k-points, spin-polarised): 6.2 min on 16 vCPUs (Intel Xeon).", "Together these used 3.0 vCPU-hours."]}}